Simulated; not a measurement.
{"reaction": "Be(OiPr)2 → BeH(OiPr) + Me2CO", "what": "β-Hydride elimination from OiPr in diisopropoxoberyllium, in the gas", "ligands": {"OiPr": "isopropoxo"}, "about": "Each species is calculated as one uncharged molecule in vacuum, in its lowest form found, whatever its form in a real solid, liquid or vapour. Molecules are chosen to fill series, and some have never been made.", "series": ["β-Hydride elimination from OiPr in M(OiPr)2, in the gas", "β-Hydride elimination from X in BeX2, in the gas"], "method": {"program": "The DFT code, in Gaussian basis sets, with all electrons and scalar relativity (X2C).", "structures": "Shapes, conformers and spins were searched with the learned potential OrbMol-v2. The lowest few of each spin were then relaxed in PBE0-D3(BJ), which also gave the harmonic vibrations. That used x2c-TZVPPall on C and H, and the energies' basis on other atoms.", "energies": "Single points on those structures, each with a search for lower electronic states, in x2c-TZVPPall (quadruple zeta from K on) with added diffuse functions, and with no counterpoise correction. Open shells are unrestricted, and so is a singlet where that lowers it. Each species has the spin that is lowest in ωB97M-V, which is the main method. ωB97M(2) is a double hybrid.", "CCSD(T)": "On restricted Hartree–Fock orbitals, in x2c-TZVPPall, plus MP2's change on going to x2c-QZVPPall with added diffuse functions. Hf to Hg instead have cc-pwCVTZ-PP and cc-pwCVQZ-PP, with core potentials. The valence is correlated, with any shells just under it, and the rest is frozen. It isn't extrapolated to a complete basis.", "thermal_terms": "An ideal gas at 1 bar, of rigid rotors with PBE0-D3(BJ)'s unscaled harmonic vibrations. The entropy of modes under about 100 cm⁻¹ is damped by Grimme's formula. Only one conformer counts, so entropies and free energies of floppy molecules are rough. All the methods share these terms, and the spin–orbit shift.", "charges_and_bond_orders": "Intrinsic charges and spin populations come from the DFT code's own form of intrinsic atomic orbitals, and bond orders are Wiberg–Mayer indices in similar orbitals.", "spin_orbit_coupling": "Only degenerate radicals' first-order lowering is counted, from their PBE0 orbitals, or for a free atom from the DFT code's built-in PBE atom."}, "check_against_measurements": "This kind of step is unchecked, as the check had no such case. On 16 measured enthalpies of reductive elimination (of H2, CH4, SiH4 or a halogen, mostly from groups 13 and 14), ωB97M-V is off by a mean of 11 kJ/mol (3.7%), and passes the marks that were set beforehand.", "check_of_the_search": "Of 139 random reactions that were searched again, with 2.5 times the effort and other random starts, 0 of 263 species and 2 of 32 saddles came out over 4 kJ/mol lower. The largest fall in a barrier was 41 kJ/mol (13%). The reaction enthalpies moved by a mean of 0.1 kJ/mol (0.04%). That leaves out 1 whose repeat hadn't ended.", "products_less_reactants": {"enthalpy_at_298_K_kJ_per_mol": {"ωB97M-V": 181.9, "PBE0-D3(BJ)": 188.9, "r²SCAN-D4": 185.9, "ωB97M(2)": 180.7, "CCSD(T)": 189.9}, "agreement": "The 5 values agree on its sign. They span 9 kJ/mol, or 5% of ωB97M-V's.", "its_parts_kJ_per_mol": {"ωB97M-V electronic energy": 201.7, "spin–orbit shift": 0.0, "PBE0-D3(BJ) zero-point energy": -22.4, "heating to 298 K": 2.6}, "PBE0-D3(BJ)_entropy_at_298_K_J_per_mol_K": 170, "ωB97M-V_Gibbs_energy_at_1_bar_kJ_per_mol": {"298 K": 131, "500 K": 95, "700 K": 59}, "D3(BJ)_dispersion's_part_of_PBE0's_value_kJ_per_mol": 8.5}, "barrier": {"path": "One step, in the reactant's spin, in which a hydrogen moves from the ligand's β carbon to the centre, through a four-membered ring. No other mechanism was searched, and one may be faster.", "search": "It's the lowest found in 32 tries with the learned potential OrbMol-v2, refined in PBE0-D3(BJ). Only the potential's own saddle, which lies close by, was followed downhill to both sides.", "check_against_measurements": "This reaction counts as unchecked, as the check had too few cases like it. A check on 9 measured activation energies (of β-hydride elimination from alkyls of B, Al and Ga, and of the decay of SiH4, Si2H6 and GeH4) missed its marks, as only 5 gave a saddle in PBE0. With ωB97M-V added for such saddles, 9 of the same cases give one, and ωB97M-V is off by a mean of 10 kJ/mol (6.3%), and most on Si2H6, whose saddle lies under its products. Its changes between like molecules are 83% off, and too few are clear for a verdict.", "notes": ["In enthalpy the saddle lies below the separate products, so parting those takes more than this barrier."], "from_the_separate_reactants_to_the_saddle_without_tunnelling": {"enthalpy_at_298_K_kJ_per_mol": {"ωB97M-V": 158.0, "PBE0-D3(BJ)": 159.2, "r²SCAN-D4": 149.7, "ωB97M(2)": 160.2, "CCSD(T)": 168.6}, "agreement": "The 5 values agree on its sign. They span 19 kJ/mol, or 12% of ωB97M-V's.", "its_parts_kJ_per_mol": {"ωB97M-V electronic energy": 175.9, "spin–orbit shift": 0.0, "PBE0-D3(BJ) zero-point energy": -17.6, "heating to 298 K": -0.3}, "PBE0-D3(BJ)_entropy_at_298_K_J_per_mol_K": -6, "ωB97M-V_Gibbs_energy_at_1_bar_kJ_per_mol": {"298 K": 160, "500 K": 160, "700 K": 160}, "D3(BJ)_dispersion's_part_of_PBE0's_value_kJ_per_mol": -1.1}, "saddle_in_PBE0-D3(BJ)": {"imaginary_wavenumber_cm⁻¹": 227, "breaking": [{"bond": "C–H", "length_Å": 2.228, "order": 0.1}, {"bond": "Be–O", "length_Å": 1.681, "order": 0.15}], "forming": [{"bond": "Be–H", "length_Å": 1.397, "order": 0.43}], "moving_hydrogen's_intrinsic_charge_e": -0.61, "centre's_intrinsic_charge_e": 1.52, "atoms_Å": "Be 0.000 0.000 0.000; C -2.740 -1.294 2.129; C -1.243 -1.159 1.915; C -0.507 -2.420 2.336; O -0.996 -0.889 0.566; H -3.127 -2.118 1.525; H -2.975 -1.490 3.178; H -3.251 -0.380 1.823; H -0.880 -0.330 2.544; H 0.570 -2.297 2.198; H -0.835 -3.263 1.723; H -0.693 -2.658 3.386; C 1.294 2.831 -0.300; C 1.663 1.459 0.147; C 2.968 0.908 -0.309; O 0.999 0.877 1.029; H 1.423 2.932 -1.377; H 0.274 3.071 -0.011; H 1.981 3.533 0.184; H 0.381 0.349 -1.298; H 3.064 -0.138 -0.033; H 3.086 1.036 -1.384; H 3.760 1.484 0.183"}}, "rates": {"method": "Transition-state theory for this one path, with no tunnelling or recrossing. It's capped where the step or its reverse would outrun the collisions of hard spheres 5 Å across. It's the forward rate alone, in the high-pressure limit, so a small molecule at a reactor's pressure can be far slower, and a surface far faster. The rates aren't checked against measurements, and an error of 10 kJ/mol changes one 8-fold at 300 °C. The methods share their entropies, whose error can be tenfold too, and isn't in the spread.", "200 °C": {"log10_of_the_rate_per_s": {"ωB97M-V": -4.7, "PBE0-D3(BJ)": -4.8, "r²SCAN-D4": -3.8, "ωB97M(2)": -4.9, "CCSD(T)": -5.9}, "spread_across_methods_in_powers_of_ten": 2.1, "in_ωB97M-V": {"set_by": "the saddle", "ΔH_kJ_per_mol": 158, "log10_of_the_prefactor_of_exp(−ΔH/RT)_per_s": 12.8}}, "300 °C": {"log10_of_the_rate_per_s": {"ωB97M-V": -1.5, "PBE0-D3(BJ)": -1.6, "r²SCAN-D4": -0.8, "ωB97M(2)": -1.7, "CCSD(T)": -2.5}, "spread_across_methods_in_powers_of_ten": 1.7, "in_ωB97M-V": {"set_by": "the saddle", "ΔH_kJ_per_mol": 158, "log10_of_the_prefactor_of_exp(−ΔH/RT)_per_s": 12.9}}, "400 °C": {"log10_of_the_rate_per_s": {"ωB97M-V": 0.7, "PBE0-D3(BJ)": 0.6, "r²SCAN-D4": 1.3, "ωB97M(2)": 0.5, "CCSD(T)": -0.1}, "spread_across_methods_in_powers_of_ten": 1.5, "in_ωB97M-V": {"set_by": "the saddle", "ΔH_kJ_per_mol": 158, "log10_of_the_prefactor_of_exp(−ΔH/RT)_per_s": 13.0}}}, "species": [{"species": "Be(OiPr)2", "name": "diisopropoxoberyllium", "formula": "C6H14BeO2", "spin": "singlet", "starts_relaxed": {"by the learned potential": 32, "by DFT, until clearly higher": 3}, "in_PBE0-D3(BJ)": {"bonds_to_the_centre": [{"ligand": "OiPr", "count": 2, "distances_Å": {"Be–O": 1.415}, "bond_order": 0.44, "relaxed_force_constant_N_per_m": 404, "ligand's_intrinsic_charge_e": -0.83}], "angles_degrees": {"O–Be–O": [176]}, "centre's_charge_e": {"intrinsic": 1.65, "Bader": 1.72}, "dipole_moment_D": 1.28, "highest_filled_level_eV": -7.63, "orbital_gap_eV": 7.34, "zero_point_energy_kJ_per_mol": 521.6, "entropy_at_298_K_J_per_mol_K": 458, "strongest_harmonic_infrared_bands_[cm⁻¹,km/mol]": [[1172, 75], [1367, 162], [1568, 996], [3005, 75], [3122, 142]], "atoms_Å": "Be 0.000 0.000 0.000; C -2.269 -2.193 1.605; C -0.874 -1.661 1.873; C 0.195 -2.690 1.553; O -0.671 -0.483 1.149; H -2.369 -2.480 0.555; H -2.478 -3.069 2.223; H -3.014 -1.428 1.824; H -0.801 -1.406 2.938; H 1.189 -2.287 1.753; H 0.141 -2.974 0.497; H 0.067 -3.593 2.153; C 2.162 2.345 -1.201; C 1.836 0.940 -1.671; C 2.922 -0.050 -1.291; O 0.597 0.536 -1.165; H 3.090 2.703 -1.651; H 1.359 3.032 -1.470; H 2.280 2.362 -0.114; H 1.748 0.954 -2.765; H 2.661 -1.053 -1.632; H 3.880 0.226 -1.736; H 3.048 -0.074 -0.205"}}, {"species": "BeH(OiPr)", "name": "hydrido(isopropoxo)beryllium", "formula": "C3H8BeO", "spin": "singlet", "starts_relaxed": {"by the learned potential": 32, "by DFT, until clearly higher": 1}, "in_PBE0-D3(BJ)": {"bonds_to_the_centre": [{"ligand": "H", "count": 1, "distances_Å": {"Be–H": 1.334}, "bond_order": 0.67, "relaxed_force_constant_N_per_m": 242, "ligand's_intrinsic_charge_e": -0.55}, {"ligand": "OiPr", "count": 1, "distances_Å": {"Be–O": 1.378}, "bond_order": 0.41, "relaxed_force_constant_N_per_m": 561, "ligand's_intrinsic_charge_e": -0.86}], "angles_degrees": {"H–Be–O": [179]}, "centre's_charge_e": {"intrinsic": 1.41, "Bader": 1.66}, "dipole_moment_D": 1.8, "highest_filled_level_eV": -8.29, "orbital_gap_eV": 8.09, "zero_point_energy_kJ_per_mol": 279.8, "entropy_at_298_K_J_per_mol_K": 332, "strongest_harmonic_infrared_bands_[cm⁻¹,km/mol]": [[554, 338], [1372, 138], [1445, 245], [2165, 276], [3130, 53]], "atoms_Å": "Be 0.000 0.000 0.000; H -1.179 0.557 0.282; C 2.106 -2.420 -1.494; C 2.403 -1.130 -0.752; C 3.131 -0.127 -1.625; O 1.222 -0.576 -0.272; H 3.030 -2.893 -1.831; H 1.483 -2.216 -2.368; H 1.575 -3.120 -0.847; H 3.035 -1.364 0.114; H 2.527 0.119 -2.501; H 4.085 -0.532 -1.966; H 3.325 0.793 -1.071"}}, {"species": "Me2CO", "name": "acetone", "formula": "C3H6O", "smiles": "CC(C)=O", "spin": "singlet"}], "run_times": ["search over shapes, conformers and spins, with the learned potential OrbMol-v2, 3 runs (10 to 23 atoms): 17 to 101 s each on 4 vCPUs (AMD EPYC, Intel Xeon).", "PBE0-D3(BJ) relaxations and vibrations, in the DFT code (23 atoms): 206 s on 8 vCPUs (AMD EPYC).", "single points in four functionals, with PBE0's charges and bond orders, in the DFT code, 2 runs (23 atoms): 102 to 121 s each on 8 vCPUs (AMD EPYC).", "PBE0-D3(BJ) relaxations and vibrations, in the DFT code, 2 runs (10 to 13 atoms): 15 to 85 s each on 4 vCPUs (AMD EPYC).", "single points in four functionals, with PBE0's charges and bond orders, in the DFT code, 2 runs (10 to 13 atoms): 29 to 80 s each on 4 vCPUs (AMD EPYC).", "CCSD(T) in a triple-zeta basis, and MP2 in a quadruple-zeta one, in the DFT code, 2 runs (23 atoms): 307 to 352 s each on 32 vCPUs (AMD EPYC).", "CCSD(T) in a triple-zeta basis, and MP2 in a quadruple-zeta one, in the DFT code (13 atoms): 26 s on 16 vCPUs (AMD EPYC).", "CCSD(T) in a triple-zeta basis, and MP2 in a quadruple-zeta one, in the DFT code (10 atoms): 11 s on 8 vCPUs (AMD EPYC).", "search for the saddle point, with the learned potential OrbMol-v2 (23 atoms): 473 s on 4 vCPUs (AMD EPYC).", "PBE0-D3(BJ) saddle search and vibrations, in the DFT code (23 atoms): 147 s on 8 vCPUs (AMD EPYC)."]}